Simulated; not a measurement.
{"material": "amorphous Ge₄₈In₁₃Se₂₇Te₁₂", "family": "infrared chalcogenide glasses", "design": {"base": "Ge", "second": "Se", "second_percent": 27, "third": "Te", "third_percent": 12, "fourth": "In", "fourth_percent": 13}, "nominal_atomic_percent": {"Ge": 48.0, "In": 13.0, "Se": 27.0, "Te": 12.0}, "method": "A learned potential (a NEP) cooled 6 melts of about 100 atoms (starting temperature 1200 K) at 0.7 K/ps, under 0.3 GPa, and another, PET-MAD, annealed them. r²SCAN+rVV10 then relaxed each glass's atoms and volume at 0 K. The melts were cooled under a load, which was chosen to bring six trial glasses near their measured densities. So fast a quench leaves more disorder than a real glass has, and the composition may really crystallise or unmix. The cells were relaxed in r²SCAN+rVV10 at one k-point, without spin, first by VASP and then more tightly by our DFT code, which moved a cell's atoms by up to 0.18 Å. The density, the neighbours, the spectrum and HSE06's levels are our DFT code's, of the cells as it left them. The moduli, the formation energy and any dielectric constant are VASP's, of the cells as VASP had left them. A cell counts as relaxed if no force is over 0.15 eV/Å. A learned potential proposes how the ions follow a strain or a field, and directions in which it slides are pinned. That can leave one cell's modulus a fifth too high. The moduli are Voigt's averages, an upper bound. Neighbours are counted within 0.4 Å of the sum of their covalent radii but not across four-membered rings, and their means are over the atoms. The mean bond length averages each kind of bond's median. The formation energy is from the elements' crystals and molecules, whose runs had their own cutoff and k-meshes, with no correction. The electrons' responses are plain r²SCAN's. The spectrum is our DFT code's, of independent electrons on a 2×2×2 mesh, with the empty bands raised by HSE06's shift. Tauc's line is fitted where α is 100,000 to 400,000 per cm. The index is at 1550 nm, from that spectrum alone. The index leaves out the defects' absorption, below the Tauc gap or under 0.25 eV in r²SCAN. A nearly gapless cell's index can be a fifth from the others'. In plain r²SCAN the mean gap of the cells is 0.51 eV at Γ, but 0.22 eV on the spectrum's mesh, so a gap at Γ can overstate a cell's band gap.", "check_against_measurements": {"summary": "Against measurements on chalcogenide films and glasses, this method's mean error, and its root-mean-square error in a change, were: density 3% low and 4% (32 cases, and 1 with no value); Young's modulus 14% low and 20% (32 cases); index 7% high and 11% (18 cases); dielectric constant κ 4% high and 24% (8 cases, and 2 with no value); Tauc gap 22% low and 29% (27 cases). Over amorphous materials of all sorts, they were 1% high and 2% for 50 bond lengths, and 1% high and 13% for 53 coordination numbers. Between like materials the Tauc gap did no better than predicting no change. There were too few cases to judge dielectric constant κ. No formation energy or thermal conductivity was compared. The check didn't have our DFT code's relaxation, spectra and levels, so the errors with those are untested.", "properties": {"density": {"bar": "met", "least_change_taken_as_resolved": "10%"}, "Young's modulus": {"bar": "missed, with an error in a change of 20%, against a bar of 13% and 44% for predicting no change", "least_change_taken_as_resolved": "22%"}, "refractive index": {"bar": "missed, with an error in a change of 11%, against a bar of 3.5% and 22% for predicting no change", "least_change_taken_as_resolved": "13%"}, "mean bond length": {"bar": "missed, with an error in a change of 2.7% among films, against a bar of 2% and 22% for predicting no change", "least_change_taken_as_resolved": "4%"}, "mean coordination number": {"bar": "missed, with an error in a change of 13% (15% among films), against a bar of 10% and 69% for predicting no change", "least_change_taken_as_resolved": "17%"}}, "failed": {"Tauc gap, between like materials": "an error in a change of 29%, against a bar of 9% and 24% for predicting no change"}}, "density_g_per_cm3": {"mean": 5.353, "standard_error": 0.021, "cells": 6}, "youngs_modulus_gpa": null, "refractive_index": null, "static_dielectric_constant": {"mean": 24.53, "standard_error": 1.085, "cells": 2}, "tauc_gap_ev": {"mean": 0.531, "standard_error": 0.043, "cells": 6}, "mean_coordination": {"mean": 3.407, "standard_error": 0.045, "cells": 6}, "mean_bond_length_angstrom": {"mean": 2.589, "standard_error": 0.003, "cells": 6}, "formation_energy_ev_per_atom": {"mean": -0.106, "standard_error": 0.005, "cells": 6}, "reuss_lower_bound_on_youngs_modulus_gpa": null, "neighbours": {"Ge": {"Ge": {"number": 2.34, "median_distance_angstrom": 2.491}, "In": {"number": 0.212, "median_distance_angstrom": 2.703}, "Se": {"number": 0.892, "median_distance_angstrom": 2.444}, "Te": {"number": 0.399, "median_distance_angstrom": 2.697}}, "In": {"Ge": {"number": 0.782, "median_distance_angstrom": 2.703}, "In": {"number": 0.103, "median_distance_angstrom": 3.022}, "Se": {"number": 2.179, "median_distance_angstrom": 2.736}, "Te": {"number": 1.0, "median_distance_angstrom": 2.904}}, "Se": {"Ge": {"number": 1.586, "median_distance_angstrom": 2.444}, "In": {"number": 1.049, "median_distance_angstrom": 2.736}}, "Te": {"Ge": {"number": 1.597, "median_distance_angstrom": 2.697}, "In": {"number": 1.083, "median_distance_angstrom": 2.904}}}, "spectrum": {"note": "Near and below the gap it includes the defect states that so fast a quench leaves. There one cell's transition can dominate, and so coarse a mesh can exaggerate it. Points that those lowest transitions dominate are left out.", "photon_energy_ev": [1.0, 1.5, 2.0, 2.5, 3.0, 3.5], "epsilon_2": [6.36, 8.653, 10.894, 12.606, 13.709, 14.059]}, "each_cells_hse06_gap_between_levels_at_gamma_ev": [0.503, 0.99, 0.965, 0.529, 0.585, 0.604], "hse06_shift_of_the_spectrum_ev": 0.27, "each_cells_refractive_index": [3.874, 4.254, 4.317, null, 4.119, 4.537], "notes_on_the_results": {"why_null": "Values of refractive_index and each_cells_refractive_index that aren't known to be sound are left out. Values of youngs_modulus_gpa and reuss_lower_bound_on_youngs_modulus_gpa that aren't known to be sound are left out.", "remarks": ["Cell 1 gave no response to a field. As VASP had left it, its gap in r²SCAN is under 0.25 eV, which is too narrow for a finite field.", "Cell 4 gave no response to a field. As VASP had left it, its gap in r²SCAN is under 0.25 eV on the spectrum's finer mesh, which is too narrow for a finite field, and its response is left out.", "HSE06's highest filled and lowest empty levels at Γ may be a defect's.", "HSE06's shift is how much further apart it puts the six levels on each side of the gap, on average, than r²SCAN does.", "Tauc's line is fitted to the cells' mean r²SCAN spectrum of independent electrons, raised by HSE06's shift, where α is 100,000 to 400,000 cm⁻¹.", "The cells that have a spectrum have a mean density of 5.353 g/cm³."]}, "run_times": ["melt and quench on a learned NEP in LAMMPS, and an anneal on PET-MAD-S 1.6, 6 runs (96 to 104 atoms): 932 to 1,291 s each on 4 vCPUs (AMD EPYC).", "r²SCAN+rVV10 relaxation in our DFT code, 6 runs (96 to 104 atoms): 67 to 99 s each on 8 vCPUs (AMD EPYC).", "r²SCAN optical spectrum and HSE06 levels in our DFT code, 6 runs (96 to 104 atoms): 91 to 192 s each on 16 vCPUs (AMD EPYC, Intel Xeon)."]}